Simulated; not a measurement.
{"formula": "AlV4S8", "space_group": "F-43m", "property": "relaxed structure and ground state", "method": {"name": "PBE0", "program": "dft", "in_general": "The crystal is relaxed with density functional theory in a plane-wave PAW code, using PBE0, a hybrid functional with a quarter of exact exchange, with spin. DFT starts from a learned potential's guess (PET-MAD or PET-OMat) where that lies near the starting structure, and from the starting structure too where the guess goes far. A few collinear magnetic orders are tried wherever a moment survives, and the relaxation keeps the starting symmetry unless such an order lowers it. All this is at 0 K, for perfectly ordered crystals, without zero-point energy, spin–orbit coupling, a Hubbard U or long-range dispersion forces. Here r²SCAN relaxes each crystal first and searches its magnetic orders. PBE0 then relaxes it again on a coarser k-mesh, and its energy is corrected to the usual mesh by the change that r²SCAN shows between the two. In HSE06, where we tested it, that leaves an error of about 2 meV per atom in an insulator, and up to 20 in a metal. Where both functionals give a crystal no moments and a gap of over 0.15 eV, and r²SCAN shows that the coarser mesh displaces its structure, that is corrected in the same way."}, "caution": "Some of these results are doubtful; see the notes after them.", "values": {"volume_Å3_per_atom": 18.4, "density_g_per_cm3": 3.38, "band_gap_eV": 2.02, "magnetic_order": "ferromagnetic", "net_spin_moment_μB_per_formula_unit": 7.0, "largest_atomic_spin_moment_μB": 1.67}, "structure": {"cell": {"a": 9.855}, "sites": [["Al", "4a", 0, 0, 0], ["V", "16e", 0.3873, 0.3873, 0.3873], ["S", "16e", 0.1332, 0.1332, 0.1332], ["S", "16e", 0.6232, 0.6232, 0.6232]], "relaxed_in": "PBE0", "starting_structure": "a calculated one from the Materials Project", "before_relaxation": {"space_group": "F-43m", "cell": {"a": 9.713}, "sites": [["Al", "4a", 0, 0, 0], ["V", "16e", 0.3944, 0.3944, 0.3944], ["S", "16e", 0.1354, 0.1354, 0.1354], ["S", "16e", 0.6293, 0.6293, 0.6293]]}}, "notes_on_the_results": {"notes": ["Relaxed AlV₄S₈: space group F-43m, 13 atoms in the primitive cell, 18.40 Å³ per atom, 3.38 g/cm³", "Neighbours: Al has 4 S at 2.27 Å [AlS₄ tetrahedron]. V has 6 S (3 at 2.33 and 3 at 2.52 Å) and 3 V at 3.14 Å [VS₆ octahedron, angles 80 to 95°]. S1 has 1 Al at 2.27 Å and 3 V at 2.52 Å. S2 has 3 V at 2.33 Å.", "Formation energy: −1.309 eV per atom, from fcc Al (space group Fm-3m), bcc V (space group Im-3m) and orthorhombic S₈ (space group Fddd).", "Magnetism: ferromagnetic, with a net moment of 7.00 μB per formula unit (μ₀M = 0.341 T). The moments within atomic spheres, whose radii are about 0.4 of each atom's shortest bond and so grow with it, are V 1.67, 1.58 and 1.46; S1 −0.05; S2 −0.11 μB. r²SCAN's lowest order has no gap, so the orders were also searched in r²SCAN with a U, and its best with opposed spins was then relaxed in PBE0 too. In PBE0 that lies 3.2 meV per V above parallel spins. In r²SCAN itself, the best order with opposed spins lies 12.6 meV per V above parallel spins. The parallel state has little or no gap there.", "This state strains the crystal by up to 0.6% and shifts atoms by up to 0.06 Å, which is averaged out in the structure above. Before that averaging, 1/4 of V has 6 S at 2.29 to 2.54 Å, 1/4 has 6 S at 2.30 to 2.54 Å and half has 6 S at 2.32 to 2.52 Å.", "r²SCAN had relaxed the crystal to 17.56 Å³ per atom.", "Band gap (PBE0): 2.02 eV on the run's own k-mesh. The search for edges between its points didn't find this state of the orbitals again, so the gap may be smaller."], "on_the_method": {"caveats": ["The search for edges between its points didn't find this state of the orbitals again, so the gap may be smaller."]}}, "run_times": {"this_calculation": ["r²SCAN single point, 9 runs: from 7 s (13 atoms, 5×5×5 k-mesh, light settings) to 72 s (26 atoms, 32 k-points, spin-polarised) on 4 vCPUs, summing to 3.1 min.", "r²SCAN single point, 7 runs (26 atoms, spin-polarised): from 12 s (108 k-points, light settings) to 79 s (200 k-points) on 16 vCPUs, summing to 4.3 min.", "r²SCAN relaxation, 3 runs (spin-polarised): from 8 s (13 atoms, 6×6×6 k-mesh, 6 steps) to 71 s (26 atoms, 96 k-points, 10 steps) on 16 vCPUs (AMD EPYC), summing to 93 s.", "r²SCAN single point (13 atoms, 5×5×5 k-mesh, spin-polarised, light settings): 33 s on 4 vCPUs (AMD EPYC).", "r²SCAN+U single point, 4 runs: from 11 s (13 atoms, 4×4×4 k-mesh, light settings) to 5.0 min (26 atoms, 32 k-points, spin-polarised, light settings) on 4 vCPUs, summing to 6.7 min.", "r²SCAN+U single point (26 atoms, 32 k-points, spin-polarised, light settings): 16 s on 16 vCPUs (AMD EPYC).", "r²SCAN+U search for the lowest filling of the orbitals, 2 runs (13 atoms, 16 k-points, spin-polarised, light settings): 9 s to 1.8 min each on 4 vCPUs.", "r²SCAN+U single point, 10 runs (spin-polarised): from 8 s (13 atoms, 3×3×3 k-mesh, light settings) to 1.8 min (26 atoms, 32 k-points, light settings) on 4 vCPUs, summing to 8.2 min.", "r²SCAN+U single point (26 atoms, 108 k-points, spin-polarised): 49 s on 16 vCPUs (AMD EPYC).", "PBE0 single point, 4 runs (spin-polarised): from 37 s (13 atoms, 4×4×4 k-mesh) to 3.8 min (26 atoms, 3×3×3 k-mesh) on 16 vCPUs, summing to 7.9 min.", "PBE0 single point (26 atoms, 32 k-points, spin-polarised): 4.4 min on 32 vCPUs (Intel Xeon).", "PBEsol+U single point, 6 runs (spin-polarised): from 9 s (13 atoms, 16 k-points) to 36 s (26 atoms, 8 k-points) on 4 vCPUs, summing to 2.0 min.", "PBEsol+U search for the lowest filling of the orbitals, 4 runs (spin-polarised, light settings): from 60 s (13 atoms, 16 k-points) to 6.6 min (26 atoms, 8 k-points) on 4 vCPUs, summing to 15 min.", "PBEsol+U single point, 16 runs (spin-polarised): from 7 s (13 atoms, 16 k-points) to 32 s (26 atoms, 8 k-points) on 4 vCPUs, summing to 5.3 min.", "PBE0 single point, 3 runs (spin-polarised): from 69 s (13 atoms, 4×4×4 k-mesh) to 25 min (26 atoms, 32 k-points) on 16 vCPUs (AMD EPYC), summing to 36 min.", "PBE0 single point (26 atoms, 32 k-points, spin-polarised): 8.7 min on 32 vCPUs (AMD EPYC).", "PBE0 relaxation, 2 runs (26 atoms, 32 k-points, spin-polarised): 24 min (4 steps) and 3.1 h (18 steps) on 32 vCPUs.", "PBE0 relaxation (13 atoms, 4×4×4 k-mesh, spin-polarised, 5 steps): 4.2 min on 16 vCPUs (AMD EPYC).", "r²SCAN single point with band energies, 2 runs (26 atoms, 200 k-points, spin-polarised): 55 s (bands at 21 k-points) and 3.0 min (bands at 74 k-points) on 16 vCPUs.", "PBE0 single point with band energies, 2 runs (26 atoms, 3×3×3 k-mesh, spin-polarised): 2.8 min (bands at 1 k-point) and 4.9 min (bands at 3 k-points) on 16 vCPUs.", "Together these used 140 vCPU-hours."]}}